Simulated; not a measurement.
{"formula": "Cs2SnS14", "space_group": "P2_1/c", "property": "Bader charges", "method": {"name": "r²SCAN+rVV10, with Bader's analysis of the density", "program": "our DFT code", "known_error": "In our tests on over 100 crystals, our DFT code's and VASP's mean charges of an element differed by 0.01 e in the median, and by about 0.3 e at most, in perchlorates, where our DFT code's match a calculation with all the electrons."}, "notes": ["Sites are numbered by element in the order of the structure's list, and are given only where an element's atoms differ by 0.05 e or more.", "A Bader charge is not an oxidation state: in a salt it's usually smaller, and in an alloy it also counts how the atoms share the space.", "Our own script averages the atoms' charges, and gives any maximum of the density on a bond between two like atoms of a non-metal or metalloid to those atoms.", "The values leave out spin–orbit coupling.", "The remaining notes are on the crystal's structure and ground state.", "The gap in r²SCAN+rVV10 is typically 20 to 30% too narrow, by our tests."], "structure": {"cell": {"a": 6.951, "b": 18.612, "c": 15.176, "beta": 107.34}, "sites": [["Cs", "4e", 0.0581, 0.1995, 0.4771], ["Cs", "4e", 0.2942, 0.5477, 0.6657], ["Sn", "4e", 0.3713, 0.675, 0.3294], ["S", "4e", 0.0042, 0.2189, 0.2273], ["S", "4e", 0.0107, 0.6713, 0.7609], ["S", "4e", 0.0363, 0.5242, 0.1936], ["S", "4e", 0.2061, 0.5492, 0.3242], ["S", "4e", 0.2131, 0.0384, 0.6357], ["S", "4e", 0.2593, 0.6425, 0.8693], ["S", "4e", 0.2562, 0.135, 0.0984], ["S", "4e", 0.2707, 0.0867, 0.9783], ["S", "4e", 0.3136, 0.6725, 0.4915], ["S", "4e", 0.3132, 0.5301, 0.0517], ["S", "4e", 0.3987, 0.1667, 0.9191], ["S", "4e", 0.4379, 0.6826, 0.1704], ["S", "4e", 0.4504, 0.0893, 0.3645], ["S", "4e", 0.4897, 0.6926, 0.8354]], "relaxed_in": "r²SCAN+rVV10", "starting_structure": "a calculated one from the Materials Project"}, "values": {"mean_charges_e": {"Cs": 0.85, "Sn": 1.54, "S": -0.23}, "charges_of_unlike_sites_e": {"S1": -0.43, "S2": -0.09, "S3": -0.06, "S4": -0.42, "S5": -0.07, "S6": -0.08, "S7": -0.46, "S8": -0.1, "S9": -0.47, "S10": -0.05, "S11": -0.07, "S12": -0.42, "S13": -0.05, "S14": -0.46}, "mean_basin_volumes_Å3": {"Cs": 37.9, "Sn": 16.0, "S": 26.8}}, "ground_state": {"method": "r²SCAN+rVV10", "program": "our DFT code", "energy_above_hull_meV_per_atom": 0, "magnetic_order": "none"}, "run_times": {"this_property": ["Our DFT code, r²SCAN+rVV10 single point with Bader charges (68 atoms, 24 k-points): 65 s on 16 vCPUs (AMD EPYC)."]}}